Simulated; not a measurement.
{"formula": "BaCa2SbAs", "space_group": "P4mm", "property": "large polarons", "method": {"name": "r²SCAN+rVV10, by Fröhlich's model and Feynman's solution of it, from the band masses, the Born charges and the vibrations at Γ, with the response to a field in r²SCAN", "program": "dft", "known_error": "In our tests on six simple semiconductors and halides, the electrons' coupling lay within 20% of the value that follows from measurements in five (listed by Devreese, arXiv:cond-mat/0004497) and was half of it in CuCl (whose measured phonon we took from memory), and holes, edges of d or f bands and compounds of Pb, Bi or Po weren't tested."}, "notes": ["Spin–orbit coupling is left out. Where an edge is made of the levels of Sb or As, other than s levels, it can change that carrier's mass severalfold, and the other values change with the mass.", "Masses are in electron masses, at the polar phonons' energy from each band edge, and α is the Fröhlich coupling. The model leaves out short-range forces, which can trap a carrier whatever its α.", "The remaining notes are on the crystal's structure and ground state.", "The gap in r²SCAN+rVV10 is typically 20 to 30% too narrow, by our tests."], "structure": {"cell": {"a": 5.238, "c": 7.179}, "sites": [["Ba", "1a", 0, 0, 0], ["Ca", "2c", 0.5, 0, 0.4251], ["Sb", "1b", 0.5, 0.5, 0.1576], ["As", "1a", 0, 0, 0.5666]], "relaxed_in": "r²SCAN+rVV10", "starting_structure": "a calculated one from the Alexandria database"}, "values": {"electron_frohlich_coupling": 1.74, "electron_polaron_binding_meV": 30, "electron_polaron_mass_m_e": 0.73, "hole_frohlich_coupling": 2.71, "hole_polaron_binding_meV": 47, "hole_polaron_mass_m_e": 2.2, "mean_longitudinal_polar_phonon_meV": 17}, "ground_state": {"method": "r²SCAN+rVV10", "program": "dft", "energy_above_hull_meV_per_atom": 120, "magnetic_order": "none"}, "notes_on_the_results": {"notes": ["ε∞ is 6.21 and ε₀ is 12.6, and 1/ε∞ − 1/ε₀, as a mean over directions, is 0.0807. The longitudinal polar modes that screen most lie between 7 and 35 meV. One mean stands for them only roughly.", "Electrons, at Γ: the conductivity mass is 0.50, and α uses ⟨√m⟩² = 0.55. Summed over the polar modes, α is 1.74, and with a mean phonon of 17 meV the length √(ħ/2mω) is 20.4 Å. The polaron is bound by 29.9 meV, and its mass is 0.73. With the band's anisotropy, the coupling is taken to add to the polaron's mass as α = 2.00 would in a round band. By direction and band, the masses run from about 0.37 to 1.5 or more, so one mass stands for them only roughly.", "Holes, at R: the conductivity mass is 1.2, and α uses ⟨√m⟩² = 1.3. Summed over the polar modes, α is 2.71, and with a mean phonon of 17 meV the length √(ħ/2mω) is 13.4 Å. The polaron is bound by 46.7 meV, and its mass is 2.2. With the band's anisotropy, the coupling is taken to add to the polaron's mass as α = 3.00 would in a round band. By direction and band, the masses run from about 0.70 to 2.1 or more, so one mass stands for them only roughly."]}, "run_times": {"this_property": ["r²SCAN+rVV10 finite-difference Γ-point phonons with their ground state (5 atoms, 72 k-points): 39 s on 16 vCPUs (Intel Xeon).", "r²SCAN DFPT permittivity and Born charges with their ground state (5 atoms, 72 k-points, 250-point k-mesh for the density and further k-points of its own for the field's response): 58 s on 4 vCPUs (Intel Xeon).", "r²SCAN+rVV10 single point with band energies, 3 runs (5 atoms, 54 k-points): from 9 s (bands at 6 k-points) to 22 s (bands at 49 k-points) on 4 vCPUs (Intel Xeon), summing to 47 s.", "Together these used 17 vCPU-minutes."]}}